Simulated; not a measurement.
{"formula": "CrRhAs", "space_group": "P-62m", "property": "surface energy and work function", "of": {"face": "(0 0 0 1)", "terminations": ["Cr3As, with Rh3As2 at 1.87 Å beneath it as cut", "Rh3As2, with Cr3As at 1.87 Å beneath it as cut"]}, "method": {"name": "r²SCAN on a slab", "program": "dft", "known_error": "In our r²SCAN tests on four faces of Fe and Ni, work functions were 0.25 to 1.0 eV too low, and Fe's mean surface energy matched measurement; other magnets' are untested."}, "notes": ["The slab was started in the crystal's magnetic order, and no other was tried at the face.", "The surface stress is rough: in our test on one face of a metal, it went from 0.8 to 1.9 N/m with the mesh and the thickness.", "The moments are sizes, for each element's outermost atoms, however deep those lie. Each is within a sphere whose radius is about 0.4 of its atom's shortest bond, so a change in that bond at the face changes the value by that alone.", "The slab's two sides differ, so its energy and stress are their means, and any pair of numbers is in the order of the terminations.", "The slab is bare and stoichiometric. A learned potential (PET-OMat) chose its cut and starting positions, from which r²SCAN relaxed it, with its middle held. A reconstruction may have been missed, and no other thickness was tried.", "The remaining notes are on the crystal's structure and ground state.", "r²SCAN can give a metal moments that are too large, or that the real one lacks, and can choose the wrong order.", "r²SCAN's large moments on Cr made several metals' volumes over 5% too large in our tests."], "caution": "The crystal's structure or ground state is in some doubt; see the notes after the results.", "structure": {"cell": {"a": 6.438, "c": 3.747}, "sites": [["Cr", "3f", 0.4086, 0, 0], ["Rh", "3g", 0.7448, 0, 0.5], ["As", "1a", 0, 0, 0], ["As", "2d", "1/3", "2/3", 0.5]], "relaxed_in": "r²SCAN", "starting_structure": "a measured one from the Crystallography Open Database", "slab": {"atoms": 54, "thickness_A": 11.2, "surface_cell": {"a": 6.44, "b": 11.15, "gamma": 89.7}}}, "values": {"mean_surface_energy_J_per_m2": 1.51, "work_function_eV": [4.04, 5.02], "mean_tensile_surface_stress_averaged_over_directions_N_per_m": 1.3, "outer_atoms_move_out_from_slab_middle_A": [{"Cr": -0.15, "As": 0.14}, {"Rh": -0.18, "As": 0.16}], "moment_within_spheres_of_topmost_atoms_μB": [{"Cr": 3.66}, {"Cr": 3.36}], "their_moment_within_spheres_in_the_crystal_μB": [{"Cr": 3.41}, {"Cr": 3.41}]}, "ground_state": {"method": "r²SCAN", "program": "dft", "energy_above_hull_meV_per_atom": 0, "magnetic_order": "antiferromagnetic"}, "notes_on_the_results": {"notes": ["The cut breaks 25.1 Cr–Rh (2.84 to 2.99 Å), 16.7 Cr–As (2.69 to 2.74 Å) and 8.4 Rh–As (2.48 to 2.50 Å) bonds per nm², for the two new faces together.", "The remaining notes are on the crystal's structure and ground state.", "Learned potentials relaxed some other structures of this formula and put them higher, and DFT didn't calculate them, so one may still be lower.", "A non-collinear magnetic order, of which none was calculated, is likely to be lower.", "In its magnetic order, a distortion strains the crystal by up to 0.3% and shifts atoms by up to 0.04 Å, which is averaged out in the structure that is given."]}, "run_times": {"this_property": ["The learned potential PET-OMat, first guess at the structure, which DFT may not use (18 atoms): 9 s on 4 vCPUs (AMD EPYC).", "The learned potential PET-OMat, screening and relaxations of candidate slabs, 3 runs (at most 96 atoms): from 45 s (1 face) to 5.2 min (9 faces) on 16 vCPUs (AMD EPYC), summing to 7.0 min.", "r²SCAN relaxation in a fixed cell, 4 runs (spin-polarised, cell with vacuum): from 62 s (18 atoms, 60 k-points, 5 steps) to 7.7 min (90 atoms, 16 k-points, 6 steps) on 16 vCPUs (AMD EPYC), summing to 14 min.", "r²SCAN single point, 7 runs (spin-polarised): from 56 s (18 atoms, 135 k-points, cell with vacuum) to 10 min (90 atoms, 30 k-points, cell with vacuum) on 16 vCPUs (AMD EPYC), summing to 22 min.", "Together these used 11 vCPU-hours.", "These runs were for 4 cuts of its faces together."]}}